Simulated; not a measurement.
{"formula": "BeAs2", "space_group": "C2/c", "property": "point defect", "of": {"defect": "As vacancy", "site": ["As", "4e", 0, 0.0746, 0.25]}, "method": {"name": "HSE06 supercell at one k-point, with the atoms held where r²SCAN left them after a search in PBEsol, and corrected for its size", "program": "VASP 6.6.1, with our DFT code for the band gap and the permittivities, and pydefect 0.10.1 for the correction", "known_error": "This sort of defect wasn't checked systematically, but donors' levels deeper than 0.1 eV were 0.3 eV from measured ones on average, and anion vacancies' 0.5 eV."}, "caution": "Some of these results are doubtful; see the notes after them.", "structure": {"cell": {"a": 10.694, "b": 10.692, "c": 8.369, "beta": 108.61}, "sites": [["Be", "8f", 0.0826, 0.1862, 0.0755], ["Be", "8f", 0.17, 0.4389, 0.4242], ["As", "4e", 0, 0.0746, 0.25], ["As", "4e", 0, 0.5503, 0.25], ["As", "8f", 0.0798, 0.3125, 0.5705], ["As", "8f", 0.1691, 0.0627, 0.9273], ["As", "8f", 0.2381, 0.3122, 0.2504]], "relaxed_in": "r²SCAN", "starting_structure": "a guess, made by putting other elements into another crystal's structure, and relaxing or resizing it with learned potentials"}, "values": {"host_band_gap_eV": 1.01, "stable_charges": [1, 0], "further_charges_may_be_stable": true, "transition_levels": [{"charges": "+1/0", "above_valence_band_eV": 0.4, "below_conduction_band_eV": 0.61}]}, "ground_state": {"method": "r²SCAN", "program": "our DFT code", "energy_above_hull_meV_per_atom": 0, "magnetic_order": "none"}, "notes_on_the_results": {"notes": ["Charges from +3 to −1 were calculated, in a supercell of 48 atoms whose images lie 9.9 Å apart. There, at one mean-value k-point, away from Γ, VASP relaxed 17 defect structures with PBEsol, and then, with r²SCAN, the best at each charge that the defect held. A relaxation stops, often at its first step in the second functional, once it is predicted to gain under 4 meV more in the first or 8 meV in the second, and that gain is counted. One that runs out of steps may have up to 50 meV left. The size correction (after Kumagai and Oba) uses a static permittivity of 11.5 to 12.0 by axis. Of three sites it is on the one that is lowest at a charge of +1, by 0.22 and 0.22 eV in PBEsol. Its other charges were started only there, and on another site its levels may differ. Of the five sites that As has, only three were calculated.", "VASP then ran HSE06 on three of the defect's structures and on the perfect cell, with the atoms held. Those are the states that were stable in r²SCAN or might become so, and the hybrid hasn't tested any other charge. The valence-band top is the perfect cell's highest level, moved by r²SCAN's step from its k-point to the true top, and the gap of 1.0 eV is HSE06's by our DFT code.", "A carrier is widely spread in the hybrid. In so small a cell its exchange with itself and the size correction then make its level too deep, so that isn't settled.", "A charge of −1 isn't counted, since its last carriers are probably the band's own, which only so small a cell holds near the defect.", "As the Fermi level rises through the gap, the defect's charge seems to go from +1 to 0, then −1. (+1/0) lies 0.40 eV above the valence-band top and 0.61 eV below the conduction-band bottom. (0/−1) isn't settled, and came out 0.95 eV above the valence-band top and 0.06 eV below the conduction-band bottom.", "Counting from the valence-band top, the study from r²SCAN's energies, in the same gap, has (+1/0) at 0.54 eV.", "At a charge of +1, its 2 nearest Be (at first 2.27 Å away) move about 0.45 Å outwards, and its 2 nearest As (at first 2.43 Å away) move about 0.35 Å inwards. At a charge of 0, with one unpaired electron and 60% of the atoms' spin on two As, its 2 nearest Be (at first 2.27 Å away) move about 0.4 Å outwards, and its 2 nearest As (at first 2.43 Å away) move about 0.25 Å inwards. At a charge of −1, its 2 nearest Be (at first 2.27 Å away) move about 0.3 Å outwards, and its 2 nearest As (at first 2.43 Å away) move about 0.25 Å inwards.", "At a charge of −1 a carrier has a wide orbital, which in so small a cell gains up to 0.14 eV too much by exchange with itself, so it may be bound that much less.", "The study in r²SCAN has these doubts, which the hybrid hasn't tested. A separate search, for the crystal's doping limits, found this defect lower, with a formation energy at the valence-band top of 3.01 eV at a charge of −1, though perhaps on another site. So a stable charge or a level may be missing or wrong here.", "The remaining notes are on the crystal's structure and ground state.", "At its size, the gap in r²SCAN is typically 20 to 40% too narrow, by our tests, and can be under half the real one."]}, "run_times": {"this_property": ["Our DFT code, r²SCAN single point (24 atoms, 18 k-points): 17 s on 4 vCPUs (AMD EPYC).", "Our DFT code, HSE06 single point with band energies, 2 runs (24 atoms, 45 k-points): 4.1 min (bands at 2 k-points) and 4.5 min (bands at 1 k-point) on 32 vCPUs (AMD EPYC).", "Our DFT code, r²SCAN single point with band energies (24 atoms, 45 k-points, bands at 4 k-points): 12 s on 16 vCPUs (AMD EPYC).", "Our DFT code, r²SCAN DFPT Γ-point phonons, permittivity and Born charges with their ground state (24 atoms, 100 k-points, further k-points of its own for the field's response): 5.8 min on 16 vCPUs (AMD EPYC).", "pydefect, finite-size charge corrections, 19 runs: 2 to 3 s each on 4 vCPUs (Intel Xeon), summing to 40 s.", "Its runs, timed or not, include those on the perfect crystal, and the semilocal search for the defect's structures."]}}